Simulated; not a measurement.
{"formula": "Cs2NaFeH6", "space_group": "P-3m1", "property": "orbital make-up of the electronic states", "method": {"name": "r²SCAN, with Löwdin's projections of the states", "program": "our DFT code", "known_error": "In our tests on 61 crystals, our DFT code and VASP agreed within 0.05 eV on a centre and 1 point on a share nine times in ten, but another choice of orbitals often changes a share by 10 to 60% of itself, and typically moves a centre by 0.1 eV, or by 0.3 for an early metal's d and 0.7 for a metal's p."}, "notes": ["Our DFT code projects the states on free atoms' orbitals, made orthogonal by Löwdin's method, and our own script averages over energy, so counts and shares are approximate.", "A shell's centre is the mean energy of the middle 80% of its filled states, over all its element's atoms, and its marks are the means around their 10% and 90% points. Its count includes its share of the bonds, so a formally empty shell has one too.", "Energies are from the valence-band top, and states are counted down to −12 eV, or −17 for Cs 5p. A shell may have gaps between its marks, so its centre is a mean and needn't be a level. Weight in a distant band can pull a mark far out, and the centre too.", "The shares of the highest filled and the lowest empty state are means over any states that are degenerate with them. Those within 0.3 eV can differ, since a flatter band nearby can outweigh that state.", "The rest of the states lies in shells that aren't named, such as most elements' outer s, or in no orbital, as between the atoms. Most metals' empty p shells aren't projected on, so their neighbours' counts and shares take in part of that weight.", "The empty d shell of Cs isn't projected on, so the other atoms' shares take in part of that weight.", "These states are calculated without spin–orbit coupling, which would split Cs 5p.", "The remaining notes are on the crystal's structure and ground state.", "r²SCAN can choose the wrong magnetic order, or give one to a crystal that really has none.", "r²SCAN puts the magnetic metals Cr, Fe and Co too low in energy beside many of their compounds, so this crystal's energy above the hull may be too high."], "caution": "The crystal's structure or ground state is in some doubt; see the notes after the results.", "values": {"filled_shells": {"Cs 5p": {"electrons_per_atom": 6.0, "centre_eV": -9.41, "lower_mark_eV": -9.7, "upper_mark_eV": -9.0}, "Fe 3d": {"electrons_per_atom": 6.8, "centre_eV": -1.55, "lower_mark_eV": -3.5, "upper_mark_eV": -0.1}, "H 1s": {"electrons_per_atom": 1.4, "centre_eV": -3.11, "lower_mark_eV": -5.5, "upper_mark_eV": -2.4}}, "shares_within_0.3_eV_of_the_valence_band_top_percent": {"Fe 3d": 94, "H 1s": 2, "the rest": 4}, "shares_within_0.3_eV_of_the_conduction_band_bottom_percent": {"Fe 3d": 90, "the rest": 9}, "shares_of_the_highest_filled_state_percent": {"Fe 3d": 92, "H 1s": 4, "the rest": 4}, "shares_of_the_lowest_empty_state_percent": {"Fe 3d": 83, "H 1s": 1, "the rest": 16}}, "structure": {"cell": {"a": 6.245, "c": 5.502}, "sites": [["Cs", "2d", "1/3", "2/3", 0.2948], ["Na", "1a", 0, 0, 0], ["Fe", "1b", 0, 0, 0.5], ["H", "6i", 0.1223, 0.8777, 0.6706]], "relaxed_in": "r²SCAN", "starting_structure": "a guess, made by putting other elements into another crystal's structure, and relaxing or resizing it with learned potentials"}, "ground_state": {"method": "r²SCAN", "program": "our DFT code", "energy_above_hull_meV_per_atom": 1, "magnetic_order": "antiferromagnetic", "kind_of_order_is_decided_in_this_method": false}, "notes_on_the_results": {"notes": ["The highest energy at which Cs 5p holds most of the states is −9.09 eV, and the next band begins 2.90 eV above that.", "The remaining notes are on the crystal's structure and ground state.", "The magnetic order is undecided, since the lowest states are too close to rank with confidence.", "In its magnetic order, a distortion strains the crystal by up to 0.3% and shifts atoms by up to 0.04 Å, which is averaged out in the structure that is given.", "Without a U, the gap in r²SCAN of a compound with moments on an open d shell can be several times too narrow."]}, "run_times": {"this_property": ["Our DFT code, r²SCAN single point with density of states (20 atoms, 5×5×5 k-mesh, 10×10×10 k-mesh for the density of states, spin-polarised): 1.7 min on 16 vCPUs (Intel Xeon)."]}}